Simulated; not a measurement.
{"formula": "Rb3Dy3US8", "space_group": "R-3m", "property": "magnetic ground state among collinear orders", "method": {"name": "r²SCAN+rVV10", "program": "our DFT code", "known_error": "On compounds of Ce, Yb and the actinides in our tests, it told rightly whether a magnet has a net moment or is an antiferromagnet in 29 of 41, and gave moments to 30 of 43 that have no magnetic order. Its competing phases and elements may have used any of our builds. Put on one zero, their energies agreed within 0.13 meV per atom in nine of ten, but about one magnetic run in fifty ended in another state."}, "notes": ["The moments are spins alone, and a site's is that within a sphere whose radius is about 0.4 of its atom's shortest bond.", "The values with spin–orbit coupling rest on a further run, with no atom moved and the spins started along c. All the others leave it out. That run, and the one without it on the same k-points, are VASP's in r²SCAN, since our DFT code can't add it with our PAW files that hold 4f electrons in the core. VASP's hold them there too. A small change in an actinide's spin doesn't show that the coupling matters little.", "Dy is calculated as trivalent, with its 4f electrons held in the core, so their moment and levels are left out. Its PAW file is pslibrary's, regenerated with an added f projector that was set by agreement with VASP.", "A partly filled 5f shell has several states in r²SCAN, and a calculation can end in one that is up to 0.1 eV per atom above the lowest, with another gap and another ranking of the magnetic orders.", "The moments on uranium are the spins alone, without the orbital moment, which opposes the spin and is usually as large or larger. The real moments on uranium, and their order, may be quite different, or they may vanish.", "The fillings of the 5f orbitals in these states weren't compared, so some of the difference between them may not be a coupling of the spins.", "r²SCAN puts the filled 5f levels of uranium too high and the empty ones too low, so the real gap may be much wider than r²SCAN's."], "caution": "Some of these results are doubtful; see the notes after them.", "structure": {"cell": {"a": 8.02, "c": 23.146}, "sites": [["Rb", "9d", 0.5, 0, 0.5], ["Dy", "9e", 0.5, 0, 0], ["U", "3a", 0, 0, 0], ["S", "6c", 0, 0, 0.2696], ["S", "18h", 0.1652, 0.8348, 0.0634]], "relaxed_in": "r²SCAN+rVV10", "starting_structure": "a calculated one from the Alexandria database"}, "values": {"magnetic_order_without_4f_moments": "antiferromagnetic", "kind_of_order_is_decided_in_this_method": true, "net_moment_without_4f_moments_μB_per_formula_unit": 0.0, "site_moments_without_4f_moments_μB": {"U": [1.89, -1.89]}, "with_spin_orbit": {"sizes_of_spin_moments_without_4f_moments_μB": {"U": 1.72}}, "without_it_on_the_same_k_points": {"sizes_of_spin_moments_without_4f_moments_μB": {"U": 1.89}}, "list_of_orders_from_another_structure_or_filling": [{"order": "the ground state's order (spins opposed in 2/3 of the U–U pairs at 8.02 Å and 2/3 at 9.00 Å)", "energy_meV_per_magnetic_atom": -71}, {"order": "spins opposed in 2/3 of the U–U pairs at 8.02 Å and 1/3 at 9.00 Å", "energy_meV_per_magnetic_atom": -71}, {"order": "parallel spins", "energy_meV_per_magnetic_atom": 0}, {"order": "spins opposed in none of the U–U pairs at 8.02 Å and all at 9.00 Å", "energy_meV_per_magnetic_atom": 0.0}]}, "ground_state": {"method": "r²SCAN+rVV10", "program": "our DFT code", "energy_above_hull_meV_per_atom": 10}, "notes_on_the_results": {"notes": ["By their coarse meshes of k-points, the list's energies can be several meV off.", "Spins are opposed in 2/3 of the U–U pairs at 8.02 Å and in 2/3 at 9.00 Å. The spins form alternating (012) layers, 6.0 Å apart. With its spins parallel, the net moment is 2.00 μB per formula unit, which counts the spin outside the spheres too.", "This is the lowest state found from seven collinear starts. The list's distances and energies, per U, are from rougher runs with fewer k-points, on the structure to which parallel spins first relaxed. With the two compared states relaxed and with the full k-points, this state lies 24 meV per U below parallel spins. The list leaves out the state without moments, which lies at +943. In the list, the states at 0 and 0.0 are metals.", "Parallel spins gain 47 meV per U on leaving the crystal's symmetry, under which the electrons share a degenerate level's orbitals equally. That comes from filling some of those orbitals rather than others, together with the distortion, and mostly from the filling if the atoms hardly move. The comparison of the orders allows for it.", "Spin–orbit coupling, which the search of orders leaves out, splits an f shell's levels by itself, so the real crystal may gain nothing by distorting.", "The list is from before parallel spins gained 47 meV per U, so its differences hold much of that gain, and aren't couplings of the spins.", "A further run in VASP shows that spin–orbit coupling may open, close or invert a gap in the ground state."]}}